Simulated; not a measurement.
{"property": "core-level binding energies and their shifts (XPS)", "surface": "hydroxylated monoclinic HfO₂(-111), with 2.3 terminal OH and 2.3 bridging OH per nm²", "species": "CO2 (carbon dioxide), after a reaction on the surface. It has become CHO3 (with OH from the slab, bonded to the surface's Hf). Within the slab 1 Hf–O bond opened.", "structure_from": "r²SCAN+rVV10 in our DFT code relaxed it, after a search with a learned potential. That search was for the whole adsorbate and met this product on the way, so other products may lie lower, and the barrier to it wasn't calculated. In that functional it lies at -1.22 eV from the clean slab and the free adsorbate.", "series": ["Core levels of the products of the adsorption of oxidants on hydroxylated monoclinic HfO₂(-111), with 2.3 terminal OH and 2.3 bridging OH per nm², changing the oxidant", "Core levels of the products of the adsorption of CO2 on hydroxylated crystalline oxides, changing the oxide", "Core levels of the products of the adsorption of CO2 on hydroxylated HfO₂, changing its form and face", "Core levels of the products of the adsorption of CO2 on the metals, nitrides and oxides that meet in selective deposition, changing the surface", "Core levels of the products of the adsorption of CO2 on monoclinic HfO₂(-111), changing how the surface is ended"], "slab": "The slab was cut from the bulk crystal, with 3 trilayers, of which the lowest is held. Water was split on it, at places that were sought with the learned potential PET-MAD and ranked in r²SCAN+rVV10. Its back has the same ending, which is held too. Here its cell has 12 H, 80 O, 36 Hf and C in all, on 1.31 nm², which makes 0.76 of the added species per nm². A terminal OH can lean over to bridge two Hf at almost no change of energy, so an adsorbate can move it. On the like face of ZrO₂ every OH is bridging.", "definition": "A binding energy is the energy that takes one electron out of that atom's core shell, with the other electrons relaxed and the nuclei held, as in the main line of an X-ray photoelectron spectrum (XPS). It counts from the clean face's vacuum level, with the substrate's own lines held where they are on the clean face, as spectra are aligned in practice. A measured spectrum counts from the sample's Fermi level, and so lies several eV lower, so it's the distances between the lines here, the substrate's included, that compare with one. A shift is this line less the other, so that a positive one is a higher binding energy. Its initial-state part is the change in the depth of the shell's Kohn–Sham level without a hole, and its final-state part is the rest, which is negative where the hole is better screened. Satellites, multiplets and vibrations are left out.", "method": "Plane-wave PAW DFT in VASP 6.6.1, in r²SCAN, HSE06 and PBEsol, all on that one structure, with a cutoff of 450 eV, real-space projectors, Gaussian smearing of 0.05 eV, the Γ point, and the Coulomb kernel cut off across the vacuum. The PAW files are H, O, Hf_sv_GW and C. Each energy is the difference of two self-consistent total energies, with and without the hole (ΔSCF). The hole is spherical and has no spin, and the rest of the core is frozen. The runs have no spin. The electron leaves the slab. Our own classical correction turns the thin slab, with a hole in every cell, into a thick solid with one hole. It treats the hole as a charge in a layered dielectric (after Komsa and Pasquarello, Phys. Rev. Lett. 110, 095505, 2013), whose permittivity is the slab's own answer to a field in r²SCAN. With a hole the bands' fillings are held, with few or no empty bands, so VASP's warnings of too few bands and of their order are expected. The energy is minimised until a step gains under 3 meV, or for at most 16 steps (twice, if those still gain over 30), in PBEsol from the ground state's orbitals, and then in each other functional from the last one's. That aims at the state which grows out of the ground state, though where the hole pulls an empty level down, electrons can drift into it. Charges are Bader's, from critic2, and count the hole's own. They're only a rough guide to a shift, since a hole makes its atom's basin swell, and the border between two atoms of one element moves easily. So a species' gain of Bader electrons overstates what the hole draws from the slab, most of all where its atom is bonded to the surface. A bond here is a distance within about 0.4 Å of the sum of two covalent radii.", "scale": "The calculation gives only differences, so each functional is made to match one measured line of each element, which no shift depends on: O 1s at 539.9 eV in H2O gas (as given by Ozaki et al., 2016); C 1s at 290.84 eV in CH4 gas (as given by Wang and Chong, 2025); Hf 4f7/2 at 14.2 eV from the Fermi level in hafnium (as given by the X-Ray Data Booklet), with HSE06 made to match r²SCAN on HfCl4 gas instead. ", "known_errors": "Our lab check was on OH, water and small molecules on oxides, half of them on TiO₂. r²SCAN missed 14 measured shifts between two lines of one element in one sample by 0.30 eV on average, or 11% of their mean size (HSE06 by 0.31 eV and PBEsol by 0.29 eV), and by 1.1 at most, and had the right sign in 14 of the 14 of 0.2 eV or more. It missed 4 distances between lines of unlike elements by 0.34 eV on average, or 0.16% (HSE06 by 0.26 eV and PBEsol by 0.53 eV), and by 0.5 at most. That met our own marks. It had no case like this one, with such a species on this sort of substrate, so these values' errors may be larger. A transition metal's own line in a compound is less sure: r²SCAN missed 6 measured shifts of Ti, Cr, Fe and Co between gases by 0.45 eV on average, or 18% (HSE06 by 0.30 eV). The scale of Hf is set in a metallic crystal, and carries over to other materials less well. On such scales r²SCAN's binding energies of gases were off from measurements by -0.1 to +0.1 eV for Sn, -1.2 to -0.3 eV for Ti, -1.1 to -0.3 eV for Cr, +0.3 to +0.4 eV for Fe and +0.2 to +0.9 eV for Co (at most 0.3%), and no other element was tested. A distance between such a line and another element's has that error too, and shifts between like compounds should be surer. On the molecules by which we chose the PAW files, r²SCAN's shifts differed on average from those of all-electron PySCF, whose whole core relaxes, by 0.03 eV for O (2%; 8 molecules; 0.05 eV in the final-state part alone), 0.05 eV for C (1%; 10 molecules; 0.03 eV in the final-state part alone) and 0.04 eV for Hf (2%; 3 molecules; 0.25 eV in the final-state part alone). In tests on a few insulators and semiconductors, a line moved by 0.03 eV on average and 0.16 at most with the holes twice as far apart, at the same coverage (21 holes, in PBEsol); by 0.03 eV on average and 0.10 at most with a thicker slab (9 holes, in PBEsol); by 0.01 eV on average and 0.08 at most with a finer k-mesh (15 holes, in PBEsol); by 0.03 eV on average and 0.13 at most with a cutoff of 600 eV and exact projectors (9 holes, in r²SCAN). Between our thin slabs of one compound, the distance of the substrate's own lines from each other varies by up to about 0.4 eV (0.7 in SrTiO₃). No shift of a surface species from a free molecule was checked against measurements, and such a one also has the error of the face's vacuum level. The lines are for this coverage, and include the field of the species in the other cells. In three PBEsol tests outside metals, a quarter of the coverage moved a line by 0.14 to 0.37 eV, or 14 to 27% of the species' change to the vacuum level. A line also depends on its structure: bonds 0.02 Å shorter moved one molecule's Hf 4f by 0.22 eV.", "substrate": {"about": "Its own lines are of a hole on one atom near the clean slab's middle, which is only 5 Å under its outermost atoms, moved by their initial-state shifts to the mean of that element's atoms there.", "binding_energy_eV": {"Hf 4f7/2": {"r²SCAN": 21.33, "HSE06": 21.31, "PBEsol": 20.97}, "O 1s": {"r²SCAN": 535.2, "HSE06": 535.2, "PBEsol": 535.35}}, "standard_deviation_of_those_atoms'_levels_in_r²SCAN_eV": {"Hf": 0.05, "O": 0.21}, "electronic_permittivity_in_the_slab's_middle_in_r²SCAN": 4.5, "change_of_the_vacuum_level_from_the_clean_face's_in_r²SCAN_eV": -0.19}, "lines": [{"line": "O 1s", "atom": "O1", "which_is": "O in CO2, bonded to C, and to Hf of the surface", "atoms_like_it_with_itself": 2, "bond_lengths_ang": {"C": [1.25], "surface Hf": [2.19]}, "height_over_the_clean_face's_outermost_heavy_atom_ang": 0.3, "binding_energy_eV": {"r²SCAN": 537.36, "HSE06": 537.35, "PBEsol": 537.35}, "shifts": [{"from": "the substrate's own line", "eV": {"r²SCAN": 2.15, "HSE06": 2.15, "PBEsol": 2.01}, "initial-state_part_in_r²SCAN_eV": 0.8, "final-state_part_in_r²SCAN_eV": 1.35}, {"from": "free CO2's O bonded to C", "eV": {"r²SCAN": -4.08, "HSE06": -4.08, "PBEsol": -4.07}, "initial-state_part_in_r²SCAN_eV": -1.73, "final-state_part_in_r²SCAN_eV": -2.35}], "in_r²SCAN": {"bader_charge_without_and_with_the_hole_e": [-1.25, -0.71], "species'_gain_of_bader_electrons_with_the_hole": 0.33, "range_of_the_like_atoms'_initial-state_shifts_from_this_one_eV": [0.0, 0.16], "correction_for_the_hole's_images_already_included_eV": 2.57}}, {"line": "C 1s", "atom": "C2", "which_is": "C in CO2, bonded to 2 O, and to O of the surface", "atoms_like_it_with_itself": 1, "bond_lengths_ang": {"O": [1.25, 1.27], "surface O": [1.34]}, "height_over_the_clean_face's_outermost_heavy_atom_ang": 0.7, "doubt": "Its energy was slow to settle, probably as electrons drifted into a level that the hole pulls down. So every functional's value may include some or all of that transfer, and a measured line may be split, or lie higher. ", "binding_energy_eV": {"r²SCAN": 295.34, "HSE06": 295.67, "PBEsol": 295.07}, "shifts": [{"from": "free CO2's C bonded to 2 O", "eV": {"r²SCAN": -2.28, "HSE06": -2.24, "PBEsol": -2.3}, "initial-state_part_in_r²SCAN_eV": 0.4, "final-state_part_in_r²SCAN_eV": -2.68}], "in_r²SCAN": {"bader_charge_without_and_with_the_hole_e": [2.33, 1.0], "species'_gain_of_bader_electrons_with_the_hole": 0.87, "correction_for_the_hole's_images_already_included_eV": 2.59}}, {"line": "Hf 4f7/2", "atom": "Hf3", "which_is": "surface Hf bonded to 6 O, and to O of the species", "atoms_like_it_with_itself": 2, "bond_lengths_ang": {"O": [2.07, 2.09, 2.14, 2.15, 2.2, 2.27], "species O": [2.19]}, "height_over_the_clean_face's_outermost_heavy_atom_ang": -1.8, "binding_energy_eV": {"r²SCAN": 21.44, "HSE06": 21.44, "PBEsol": 21.08}, "shifts": [{"from": "the substrate's own line", "eV": {"r²SCAN": 0.12, "HSE06": 0.13, "PBEsol": 0.11}, "initial-state_part_in_r²SCAN_eV": 0.01, "final-state_part_in_r²SCAN_eV": 0.11}], "in_r²SCAN": {"bader_charge_without_and_with_the_hole_e": [2.68, 2.82], "correction_for_the_hole's_images_already_included_eV": 2.27}}, {"line": "O 1s", "atom": "O4", "which_is": "surface O bonded to H, and to C of the species", "atoms_like_it_with_itself": 1, "bond_lengths_ang": {"H": [0.97], "species C": [1.34]}, "height_over_the_clean_face's_outermost_heavy_atom_ang": 2.1, "binding_energy_eV": {"r²SCAN": 539.41, "HSE06": 539.45, "PBEsol": 539.33}, "shifts": [{"from": "the substrate's own line", "eV": {"r²SCAN": 4.2, "HSE06": 4.26, "PBEsol": 3.98}, "initial-state_part_in_r²SCAN_eV": 2.06, "final-state_part_in_r²SCAN_eV": 2.14}], "in_r²SCAN": {"bader_charge_without_and_with_the_hole_e": [-1.17, -0.71], "correction_for_the_hole's_images_already_included_eV": 2.79}}], "agreement_of_the_functionals": {"shifts_whose_sign_they_agree_on": 5, "shifts_whose_sign_they_disagree_on": 0, "their_mean_span": "0.10 eV, or 4% of the shifts' mean size"}, "clean_face's_top_atoms'_binding_energies_in_r²SCAN_eV": ["O bonded to H and Hf, 0.0 Å deep: 535.96", "Hf bonded to 7 O, 1.9 Å deep: 21.28", "Hf bonded to 7 O, 2.2 Å deep: 21.59", "O bonded to H and 2 Hf, 0.6 Å deep: 536.22", "O bonded to 3 Hf, 1.3 Å deep: 534.75", "O bonded to 3 Hf, 1.2 Å deep: 535.15", "Hf bonded to 6 O, 1.9 Å deep: 21.52", "O bonded to 4 Hf, 2.8 Å deep: 535.51", "O bonded to 3 Hf, 2.0 Å deep: 534.75", "O bonded to 3 Hf, 1.7 Å deep: 535.11", "O bonded to 3 Hf, 3.2 Å deep: 535.19"], "structure": {"about": "In Å, with z along the outward normal. The atoms with lines are numbered, and the rest of the species and the slab's nearest atoms follow.", "cell_ang": [[11.87, 0.0, 0.0], [-4.945, 11.033, 0.0], [0.0, 0.0, 24.0]], "atoms": ["O1 0.00 0.00 0.00", "C2 1.12 -0.30 0.46", "Hf3 -0.72 0.11 -2.07", "O4 1.26 -0.16 1.78", "O 2.14 -0.72 -0.18", "H 2.17 -0.42 2.00", "O -0.70 -0.19 -4.11", "O 1.27 0.71 -2.32", "O -1.97 -1.51 -1.45", "O -1.15 2.18 -1.64", "Hf 2.38 -1.12 -2.28", "O 0.45 -1.75 -2.15", "O -2.79 0.54 -2.87", "O 4.38 -1.55 -1.60", "H -2.68 1.82 0.27", "Hf -3.74 -1.43 -2.49", "Hf -2.44 0.66 -4.98", "Hf -0.88 -3.31 -1.98", "Hf -3.22 2.50 -2.19", "O 3.64 0.44 -3.11"]}, "run_times": ["the ground state of a slab in VASP, in PBEsol and then r²SCAN and then HSE06, with its answer to a field (129 atoms): 2,384 s on 16 vCPUs (Intel Xeon).", "a core hole of a slab in VASP, in PBEsol and then r²SCAN and then HSE06, 4 runs (129 atoms): 2,195 to 3,020 s each on 16 vCPUs (AMD EPYC, Intel Xeon)."]}